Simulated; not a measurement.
{"formula": "Li4CrOsO6", "space_group": "C2", "property": "electric field gradients and quadrupole couplings", "method": {"name": "r²SCAN+U (U = 1 eV on Cr)", "program": "dft", "known_error": "These runs use the DFT code's usual PAW data, as the ground state did."}, "notes": ["The gradients are for atoms at rest. Vzz is the tensor's principal value of largest size. A coupling is the size of eQVzz/h, for the isotope's tabulated quadrupole moment Q (Stone, IAEA, INDC(NDS)-0833, 2021). A site's number counts its element's sites in the structure's order.", "Spin–orbit coupling is left out, which can move the gradients at and beside Os. In our tests it moved some heavy elements' by next to nothing, and Bi's in Bi₂Se₃ by over half.", "We haven't compared a gradient at Os with measurement, so the known error doesn't cover it.", "The gradients are those of the magnetic state, whose order, uneven filling of the orbitals or slight distortion can give a site a gradient or an asymmetry that the structure's symmetry forbids. Where it makes a site's atoms differ, the largest is given. An NQR line leaves out the hyperfine field of that order, which would split it.", "The gradient at Os depends on how its open d shell is filled, which spin–orbit coupling, left out here, can change. In our tests on four salts of Fe with nearly degenerate d orbitals, the splittings were mostly 1.6 to 3 times too large.", "The remaining notes are on the crystal's structure and ground state.", "With spin–orbit coupling a gap in r²SCAN+U is usually too narrow, so it needn't be nearer the real one than the gap without.", "The magnetic orders were compared without spin–orbit coupling, which is strong on Os, and can change which is lowest.", "r²SCAN+U can choose the wrong magnetic order, or give one to a crystal that really has none."], "caution": "Some of these results are doubtful; see the notes after them.", "values": {"sites": {"Li1": {"Vzz_1e21_V_per_m2": 0.055, "asymmetry": 0.78, "isotope": "7Li", "quadrupole_coupling_size_MHz": 0.053, "highest_NQR_line_MHz": 0.029}, "Li2": {"Vzz_1e21_V_per_m2": 0.035, "asymmetry": 0.36, "isotope": "7Li", "quadrupole_coupling_size_MHz": 0.034, "highest_NQR_line_MHz": 0.017}, "Li3": {"Vzz_1e21_V_per_m2": -0.08, "asymmetry": 0.17, "isotope": "7Li", "quadrupole_coupling_size_MHz": 0.077, "highest_NQR_line_MHz": 0.039}, "Li4": {"Vzz_1e21_V_per_m2": -0.034, "asymmetry": 0.28, "isotope": "7Li", "quadrupole_coupling_size_MHz": 0.033, "highest_NQR_line_MHz": 0.017}, "Cr": {"Vzz_1e21_V_per_m2": -0.31, "asymmetry": 0.25, "isotope": "53Cr", "quadrupole_coupling_size_MHz": 1.14, "highest_NQR_line_MHz": 0.576}, "Os": {"Vzz_1e21_V_per_m2": -2.19, "asymmetry": 0.7, "Vzz_axis": "at 20° to its shortest bond (to O)", "isotope": "189Os", "quadrupole_coupling_size_MHz": 45.5, "highest_NQR_line_MHz": 24.6}, "O1": {"Vzz_1e21_V_per_m2": 4.91, "asymmetry": 0.94, "isotope": "17O", "quadrupole_coupling_size_MHz": 3.04, "highest_NQR_line_MHz": 0.81}, "O2": {"Vzz_1e21_V_per_m2": 4.84, "asymmetry": 0.89, "isotope": "17O", "quadrupole_coupling_size_MHz": 2.99, "highest_NQR_line_MHz": 0.807}, "O3": {"Vzz_1e21_V_per_m2": 4.96, "asymmetry": 0.88, "isotope": "17O", "quadrupole_coupling_size_MHz": 3.07, "highest_NQR_line_MHz": 0.829}}}, "structure": {"cell": {"a": 5.049, "b": 8.726, "c": 5.09, "beta": 109.48}, "sites": [["Li", "2a", 0, 0, 0], ["Li", "2a", 0, 0.3184, 0], ["Li", "2a", 0, 0.6633, 0], ["Li", "2b", 0, 0.16, 0.5], ["Cr", "2b", 0, 0.8272, 0.5], ["Os", "2b", 0, 0.4934, 0.5], ["O", "4c", 0.2292, 0.6591, 0.7344], ["O", "4c", 0.2459, 0.4865, 0.2694], ["O", "4c", 0.2498, 0.8356, 0.2685]], "relaxed_in": "r²SCAN+U (U = 1 eV on Cr)", "starting_structure": "a calculated one from the Open Quantum Materials Database"}, "ground_state": {"method": "r²SCAN+U", "program": "dft", "energy_above_hull_meV_per_atom": 0, "magnetic_order": "antiferromagnetic"}, "notes_on_the_results": {"notes": ["By Löwdin's projections in the DFT code, Os's d orbitals hold 5.79 electrons, and dxy + dx²−y² − (dxz + dyz)/2 − dz² is +0.01, with z along the axis of Vzz. These counts move charge from anions to cations, so they compare only between sites with like neighbours, and to about 0.03 electron. A positive imbalance makes Vzz more positive, but uneven p orbitals, which aren't counted, often outweigh it.", "Where the asymmetry is near 1, Vzz's sign and axis say little.", "The remaining notes are on the crystal's structure and ground state.", "The crystal has moments on Os, which has no U, and in our tests on such compounds the gap in r²SCAN+U was typically a third of HSE06's."]}, "run_times": {"this_property": ["r²SCAN+U single point with electric field gradients (24 atoms, 225 k-points, spin-polarised): 4.0 min on 4 vCPUs (Intel Xeon).", "r²SCAN+U single point (24 atoms, 225 k-points, spin-polarised): 1.7 min on 16 vCPUs (Intel Xeon).", "Together these used 44 vCPU-minutes."]}}